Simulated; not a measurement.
{"formula": "HgIn2Te2Se2", "space_group": "P1", "property": "relaxed structure and formation energy", "method": {"name": "r²SCAN+rVV10", "program": "dft"}, "notes": ["A learned potential took the relaxation's first steps, and DFT finished it. No distortion of lower symmetry was looked for, except any that an order of spins or orbitals brings, so the crystal may be unstable against one.", "The values with spin–orbit coupling rest on a further run, with no atom moved. All the others leave it out.", "The hull is built from a list of measured and predicted phases of these elements, in the same method. Most of those were relaxed by a learned potential and then loosely by DFT, which in a few left the potential's cell as it was.", "A label such as In1 counts that element's sites, in the structure's order.", "Our list of phases has no other structure of this formula, so none was compared.", "Without spin–orbit coupling, a narrow gap in r²SCAN+rVV10 of a compound of Sb, Te, Hg or Tl can be too wide as well as too narrow.", "With spin–orbit coupling a gap in r²SCAN+rVV10 is usually too narrow, so it needn't be nearer the real one than the gap without."], "values": {"formation_energy_eV_per_atom": -0.468, "energy_above_hull_meV_per_atom": 10, "cohesive_energy_eV_per_atom": 2.82, "band_gap_eV": 0.88, "gap_is_direct": true, "least_direct_gap_eV": 0.88, "density_g_per_cm3": 6.28, "volume_Å3_per_atom": 31.88, "magnetic_order": "none", "formation_energy_with_spin_orbit_eV_per_atom": -0.471, "band_gap_with_spin_orbit_eV": 0.74, "least_direct_gap_with_spin_orbit_eV": 0.74, "dimensions_of_bonding": 3, "is_polar": true, "nearest_neighbours_Å": {"In–Se": 2.6, "Hg–Se": 2.69, "In–Te": 2.79}, "neighbours": {"Hg": "2 Se at 2.69 and 2.72 Å and 2 Te at 2.81 Å [HgSe₂Te₂ tetrahedron, angles 104 to 113°]", "In1 and In2": "2 Se at 2.60 to 2.62 Å and 2 Te at 2.79 to 2.81 Å [InSe₂Te₂ tetrahedron, angles 100 to 120°]", "Te1 and Te2": "2 In at 2.79 to 2.81 Å and 1 Hg at 2.81 Å", "Se1 and Se2": "2 In at 2.60 to 2.62 Å and 1 Hg at 2.69 to 2.72 Å"}, "lowest_mixture_of_other_formulas": [{"formula": "In2Se3", "space_group": "I4_1/amd", "share_of_atoms": 0.476, "formation_energy_eV_per_atom": -0.674, "structure_is_by_analogy": true}, {"formula": "Hg5In2Te8", "space_group": "I-4m2", "share_of_atoms": 0.357, "formation_energy_eV_per_atom": -0.266, "structure_is_from": "the Materials Project"}, {"formula": "HgIn2Te4", "space_group": "I-4", "share_of_atoms": 0.167, "formation_energy_eV_per_atom": -0.376, "structure_is_from": "the Materials Project"}], "energy_above_that_mixture_meV_per_atom": 10}, "structure": {"cell": {"a": 6.029, "b": 6.127, "c": 7.359, "alpha": 113.71, "beta": 113.88, "gamma": 90.1}, "sites": [["Hg", "1a", 0, 0, 0], ["In", "1a", 0.2661, 0.7509, 0.4947], ["In", "1a", 0.4951, 0.5172, 0.9909], ["Te", "1a", 0.0793, 0.141, 0.7091], ["Te", "1a", 0.8546, 0.3718, 0.2795], ["Se", "1a", 0.4054, 0.8975, 0.2616], ["Se", "1a", 0.6314, 0.6006, 0.7274]], "relaxed_in": "r²SCAN+rVV10", "before_relaxation": {"source": "a calculated one from the Open Quantum Materials Database", "space_group": "P1", "cell": {"a": 6.149, "b": 6.203, "c": 7.443, "alpha": 113.44, "beta": 113.98, "gamma": 90.04}, "sites": [["Hg", "1a", 0, 0, 0], ["In", "1a", 0.2669, 0.7546, 0.4981], ["In", "1a", 0.4981, 0.5201, 0.9968], ["Te", "1a", 0.0841, 0.1468, 0.7128], ["Te", "1a", 0.8613, 0.3745, 0.2841], ["Se", "1a", 0.4071, 0.8995, 0.2644], ["Se", "1a", 0.6309, 0.6052, 0.7312]]}}, "notes_on_the_results": {"notes": ["Through its 2 Te and 2 Se, Hg shares corners with 8 In. Through its 2 Te and 2 Se, each In shares corners with 4 Hg and 4 In (In–Se/Te–In 103 to 107°).", "The formation energy is relative to solid Hg, fcc In, trigonal Te and trigonal Se.", "No moments survive from a start with parallel spins.", "The band gap is direct, at Γ."], "on_the_method": {"known_error": "On compounds with a large volume per atom in our tests, it missed measured formation enthalpies by 0.06 eV per atom and volumes by 1.7% on average. Its competing phases and elements may have used any of our builds. Put on one zero, their energies agreed within 0.13 meV per atom in nine of ten, but about one magnetic run in fifty ended in another state."}}, "run_times": {"relaxation_and_ground_state": ["The learned potential PET-MAD, first guess at the structure, which DFT may not use (7 atoms): 11 s on 4 vCPUs (AMD EPYC).", "r²SCAN+rVV10 single point, 2 runs (7 atoms): 9 s (4×4×4 k-mesh) and 17 s (45 k-points, spin-polarised) on 4 vCPUs (AMD EPYC).", "r²SCAN+rVV10 single point, 2 runs (7 atoms): 8 s (180 k-points) and 11 s (6×6×6 k-mesh) on 16 vCPUs (AMD EPYC).", "r²SCAN+rVV10 relaxation (7 atoms, 96 k-points, 6 steps): 19 s on 16 vCPUs (AMD EPYC).", "r²SCAN+rVV10 single point with band energies (7 atoms, 120 k-points, bands at 340 k-points): 12 s on 16 vCPUs (AMD EPYC).", "r²SCAN+rVV10 single point with band energies (7 atoms, 120 k-points, bands at 7 k-points): 15 s on 4 vCPUs (AMD EPYC).", "r²SCAN+rVV10+SOC single point with band energies, 2 runs (7 atoms, 4×4×4 k-mesh): 13 s (bands at 12 k-points) and 16 s (with a search for the band edges over many further k-points) on 16 vCPUs (AMD EPYC).", "Together these used 25 vCPU-minutes."]}}